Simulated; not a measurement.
{"material": "amorphous As₃₂Ge₃₀Te₃₈", "family": "infrared chalcogenide glasses", "design": {"base": "As", "second": "Ge", "second_percent": 30, "third": "Te", "third_percent": 38, "fourth": null, "fourth_percent": 0}, "nominal_atomic_percent": {"As": 32.0, "Ge": 30.0, "Te": 38.0}, "method": "One cell of this glass, which learned potentials quenched from the melt and DFT then relaxed. One cell's values scatter about the glass's. The melts were cooled under a load, which was chosen to bring six trial glasses near their measured densities. So fast a quench leaves more disorder than a real glass has, and the composition may really crystallise or unmix. VASP then calculated the cells in r²SCAN+rVV10 at one k-point, without spin. A cell counts as relaxed if no force is over 0.15 eV/Å. A learned potential proposes how the ions follow a strain or a field, and directions in which it slides are pinned. That can leave one cell's modulus a fifth too high. The moduli are Voigt's averages, an upper bound. Neighbours are counted within 0.4 Å of the sum of their covalent radii but not across four-membered rings, and their means are over the atoms. The mean bond length averages each kind of bond's median. The formation energy is from the elements' crystals and molecules, whose runs had their own cutoff and k-meshes, with no correction. The electrons' responses are plain r²SCAN's. The spectrum is of independent electrons on a finer mesh, with the empty bands raised by HSE06's shift. Tauc's line is fitted where α is 100,000 to 400,000 per cm. The index is at 1550 nm, from that spectrum alone. The index leaves out the defects' absorption, below the Tauc gap or under 0.25 eV in r²SCAN. A nearly gapless cell's index can be a fifth from the others'.", "check_against_measurements": {"summary": "Against measurements on chalcogenide films and glasses, this method's mean error, and its root-mean-square error in a change, were: density 3% low and 4% (32 cases, and 1 with no value); Young's modulus 14% low and 20% (32 cases); index 7% high and 11% (18 cases); dielectric constant κ 4% high and 24% (8 cases, and 2 with no value); Tauc gap 22% low and 29% (27 cases). Over amorphous materials of all sorts, they were 1% high and 2% for 50 bond lengths, and 1% high and 13% for 53 coordination numbers. Between like materials the Tauc gap did no better than predicting no change. There were too few cases to judge dielectric constant κ. No formation energy or thermal conductivity was compared.", "properties": {"density": {"bar": "met", "least_change_taken_as_resolved": "10%"}, "Young's modulus": {"bar": "missed, with an error in a change of 20%, against a bar of 13% and 44% for predicting no change", "least_change_taken_as_resolved": "22%"}, "refractive index": {"bar": "missed, with an error in a change of 11%, against a bar of 3.5% and 22% for predicting no change", "least_change_taken_as_resolved": "13%"}, "mean bond length": {"bar": "missed, with an error in a change of 2.7% among films, against a bar of 2% and 22% for predicting no change", "least_change_taken_as_resolved": "4%"}, "mean coordination number": {"bar": "missed, with an error in a change of 13% (15% among films), against a bar of 10% and 69% for predicting no change", "least_change_taken_as_resolved": "17%"}}, "failed": {"Tauc gap, between like materials": "an error in a change of 29%, against a bar of 9% and 24% for predicting no change"}}, "atoms_in_the_cell": {"As": 32, "Ge": 30, "Te": 38}, "density_g_per_cm3": 5.29, "youngs_modulus_gpa": 28.075, "mean_coordination": 3.0, "mean_bond_length_angstrom": 2.603, "formation_energy_ev_per_atom": 0.085, "refractive_index": 4.5, "tauc_gap_ev": 0.356, "bulk_modulus_gpa": 22.275, "shear_modulus_gpa": 10.882, "hse06_gap_between_levels_at_gamma_ev": 0.627, "failures": ["It gave no response to a field. Its ε∞ was very uneven or far too large, as a level in the gap can make it, and is left out."], "structure_from_the_learned_potential": {"cubic_cell_side_angstrom": 14.324, "positions_angstrom": {"As": [[10.018, 1.279, 10.702], [13.004, 0.337, 7.579], [4.671, 11.516, 10.192], [7.857, 11.273, 3.871], [9.321, 8.699, 9.449], [11.503, 9.902, 9.243], [2.569, 3.843, 8.876], [7.775, 10.235, 10.605], [11.609, 13.671, 10.534], [0.794, 12.315, 5.767], [5.896, 9.712, 9.049], [3.095, 13.418, 12.219], [12.409, 2.086, 5.97], [9.455, 4.406, 4.886], [11.463, 4.255, 3.406], [1.039, 0.306, 6.73], [4.027, 12.719, 8.117], [4.585, 9.87, 13.053], [9.424, 12.751, 2.634], [8.732, 0.505, 6.373], [3.415, 4.896, 12.497], [0.614, 4.997, 4.045], [4.269, 4.904, 7.443], [7.963, 12.464, 0.631], [3.136, 9.647, 11.012], [13.607, 1.062, 12.101], [4.185, 2.101, 9.651], [6.916, 11.005, 7.161], [2.257, 6.469, 2.76], [6.475, 10.82, 1.862], [2.242, 0.96, 10.769], [12.793, 6.327, 3.908]], "Ge": [[14.113, 3.992, 6.748], [5.161, 3.697, 11.25], [8.462, 9.083, 7.144], [11.647, 10.111, 11.726], [10.434, 3.039, 8.942], [9.279, 9.292, 3.486], [1.858, 13.963, 14.254], [10.066, 2.561, 6.525], [9.228, 0.544, 3.943], [10.652, 12.174, 8.808], [4.454, 5.524, 3.414], [1.233, 13.2, 3.466], [5.675, 1.751, 4.098], [2.935, 6.068, 10.251], [12.15, 5.54, 10.773], [1.948, 1.409, 3.437], [1.935, 13.775, 8.846], [7.984, 0.46, 12.034], [1.614, 11.454, 11.644], [8.201, 12.061, 9.002], [11.248, 7.215, 0.595], [0.86, 7.88, 12.488], [2.457, 7.922, 4.727], [4.764, 6.431, 13.81], [1.886, 4.036, 0.434], [11.454, 2.229, 12.466], [6.056, 7.326, 4.262], [14.03, 9.729, 2.305], [5.0, 12.742, 2.236], [12.413, 4.514, 13.051]], "Te": [[13.191, 12.215, 2.82], [6.609, 2.07, 6.574], [8.231, 2.853, 3.055], [0.181, 11.982, 9.574], [2.67, 10.889, 6.88], [3.233, 1.633, 0.997], [6.859, 14.192, 9.621], [10.362, 12.314, 12.455], [13.97, 7.245, 10.112], [9.704, 5.382, 9.743], [7.153, 6.871, 6.596], [14.321, 3.099, 2.326], [2.407, 6.795, 7.115], [10.453, 7.863, 12.493], [6.475, 8.069, 12.684], [7.278, 3.046, 12.567], [2.563, 11.858, 1.45], [3.588, 3.431, 4.773], [11.796, 0.994, 3.651], [6.185, 0.073, 0.61], [11.712, 12.633, 6.479], [12.235, 5.892, 6.444], [3.282, 8.35, 0.514], [10.368, 4.545, 0.979], [13.837, 6.632, 0.216], [5.721, 5.744, 9.653], [0.512, 3.423, 12.497], [10.252, 1.525, 0.313], [5.669, 4.69, 1.271], [4.511, 13.618, 4.604], [13.038, 3.305, 9.296], [11.231, 9.653, 1.695], [4.585, 9.481, 4.475], [13.985, 10.308, 13.125], [10.623, 9.18, 5.691], [7.983, 7.249, 2.488], [13.599, 14.247, 0.124], [0.202, 9.174, 4.957]]}}, "structure_relaxed_by_dft": {"cubic_cell_side_angstrom": 14.356, "positions_angstrom": {"As": [[10.106, 1.314, 10.627], [12.925, 0.275, 7.644], [4.733, 11.625, 10.224], [7.884, 11.242, 3.757], [9.329, 8.704, 9.535], [11.515, 9.916, 9.438], [2.495, 3.788, 8.894], [7.773, 10.246, 10.642], [11.71, 13.749, 10.485], [0.816, 12.366, 5.836], [5.915, 9.805, 9.024], [3.269, 13.572, 12.235], [12.429, 2.003, 5.959], [9.568, 4.502, 4.964], [11.621, 4.238, 3.536], [0.957, 0.344, 6.839], [3.989, 12.799, 8.15], [4.593, 9.89, 13.063], [9.438, 12.815, 2.616], [8.68, 0.571, 6.406], [3.53, 4.732, 12.547], [0.662, 5.072, 4.016], [4.089, 5.022, 7.468], [8.146, 12.31, 0.523], [3.204, 9.783, 10.973], [13.702, 1.105, 12.049], [4.197, 2.117, 9.566], [7.025, 11.084, 7.185], [2.317, 6.506, 2.767], [6.602, 10.71, 1.696], [2.317, 1.055, 10.854], [12.849, 6.394, 3.935]], "Ge": [[14.216, 3.908, 6.69], [5.268, 3.703, 11.153], [8.524, 9.104, 7.208], [11.529, 10.08, 12.021], [10.646, 3.109, 8.919], [9.422, 9.315, 3.48], [1.955, 13.999, 14.244], [10.115, 2.582, 6.535], [9.19, 0.601, 3.956], [10.71, 12.154, 8.833], [4.431, 5.411, 3.544], [1.696, 13.19, 3.574], [5.612, 1.714, 3.987], [2.628, 5.907, 10.473], [11.532, 6.026, 11.393], [1.852, 1.487, 3.27], [1.901, 13.857, 8.94], [8.039, 0.579, 12.008], [1.714, 11.571, 11.784], [8.256, 12.123, 9.09], [11.204, 7.154, 0.789], [0.725, 7.905, 12.411], [2.468, 7.969, 4.74], [4.721, 6.396, 13.899], [1.973, 4.072, 0.32], [11.48, 2.166, 12.482], [6.111, 7.266, 4.292], [14.254, 9.896, 2.26], [5.134, 12.664, 2.008], [12.31, 4.456, 13.181]], "Te": [[13.527, 12.393, 2.8], [6.479, 2.026, 6.514], [8.235, 3.005, 3.145], [0.175, 12.105, 9.784], [2.63, 10.899, 7.014], [3.307, 1.673, 0.929], [6.902, 14.297, 9.64], [10.351, 12.533, 12.417], [13.53, 7.177, 10.273], [9.703, 5.415, 9.594], [7.151, 6.904, 6.678], [14.349, 3.176, 2.303], [2.153, 6.791, 7.099], [9.972, 7.598, 12.832], [6.434, 7.994, 12.738], [7.404, 3.205, 12.461], [2.707, 11.811, 1.246], [3.363, 3.16, 4.761], [11.814, 0.867, 3.701], [6.378, 14.24, 0.263], [11.674, 12.621, 6.441], [12.324, 5.844, 6.459], [3.216, 8.363, 0.458], [10.451, 4.325, 1.061], [13.758, 6.624, 0.123], [5.333, 5.997, 9.691], [0.411, 3.556, 12.471], [10.297, 1.429, 0.305], [5.625, 4.677, 1.313], [4.765, 13.458, 4.465], [13.257, 3.178, 9.135], [11.369, 9.691, 1.679], [4.632, 9.466, 4.582], [14.054, 10.416, 13.131], [10.692, 9.13, 5.74], [8.1, 7.27, 2.493], [13.713, 14.275, 0.062], [0.267, 9.327, 4.967]]}}, "run_times": ["melt and quench on a learned NEP in LAMMPS, and an anneal on PET-MAD-S 1.6, 6 runs (100 atoms): 826 to 1,206 s each on 4 vCPUs (AMD EPYC, Intel Xeon).", "r²SCAN+rVV10 relaxation in VASP, 6 runs (100 atoms): 488 to 1,333 s each on 16 vCPUs (AMD EPYC, Intel Xeon).", "r²SCAN response to a field in VASP, 4 runs (100 atoms): 1,767 to 5,394 s each on 16 vCPUs (AMD EPYC, Intel Xeon).", "r²SCAN+rVV10 force constants in VASP, 4 runs (100 atoms): 415 to 881 s each on 16 vCPUs (AMD EPYC, Intel Xeon).", "r²SCAN+rVV10 elastic constants in VASP, 6 runs (100 atoms): 640 to 1,102 s each on 16 vCPUs (AMD EPYC, Intel Xeon).", "HSE06 levels in VASP, 4 runs (100 atoms): 167 to 262 s each on 16 vCPUs (AMD EPYC, Intel Xeon).", "r²SCAN optical spectrum in VASP, 4 runs (100 atoms): 362 to 626 s each on 16 vCPUs (AMD EPYC, Intel Xeon)."]}